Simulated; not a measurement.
{"formula": "Sc2CrMn3", "space_group": "C2", "property": "plasma frequency and Fermi velocity", "method": {"name": "r²SCAN", "program": "The DFT code and BoltzTraP2 26.3.1", "known_error": "In our tests on 28 metals, its plasma frequencies missed the measured ones by 13% in the median and were mostly too high, most of all in the magnets Fe and FeSn, at 1.7 and 2.6 times the measured."}, "notes": ["BoltzTraP2 interpolated the bands from 2006 irreducible k-points. The sums over the Fermi surface are at 300 K, without spin–orbit coupling. The plasma frequency is Drude's, unscreened. All electrons are taken to have one mean free path λ, which isn't calculated. Correlations that make electrons heavier are left out.", "These are the figures of the magnetic order that is given, and can change much with that order.", "The remaining notes are on the crystal's structure and ground state.", "r²SCAN puts the magnetic metals Cr, Fe and Co too low in energy beside many of their compounds, so one that has been made can seem unstable, most of all where that element is among its competing phases.", "A non-collinear magnetic order, of which none was calculated, may be lower.", "r²SCAN can give a metal moments that are too large, or that the real one lacks, and can choose the wrong order.", "r²SCAN's large moments on Mn made several metals' volumes over 5% too large in our tests."], "structure": {"cell": {"a": 9.231, "b": 5.268, "c": 5.281, "beta": 124.8}, "sites": [["Sc", "4c", 0.1254, 0, 0.8724], ["Cr", "2a", 0, 0.4747, 0], ["Mn", "2b", 0, 0.5113, 0.5], ["Mn", "4c", 0.2468, 0.245, 0.4779]], "relaxed_in": "r²SCAN", "starting_structure": "a calculated one from the Alexandria database"}, "values": {"plasma_frequency_eV": 1.27, "rms_fermi_velocity_1e5_m_per_s": 1.16, "resistivity_times_mean_free_path_1e-16_ohm_m2": 38.8, "lowest_plasma_frequency_eV": 1.14, "highest_plasma_frequency_eV": 1.35, "resistivity_times_mean_free_path_along_best_axis_1e-16_ohm_m2": 35.2, "resistivity_times_mean_free_path_along_worst_axis_1e-16_ohm_m2": 48.1}, "ground_state": {"method": "r²SCAN", "program": "dft", "energy_above_hull_meV_per_atom": 18, "magnetic_order": "antiferromagnetic"}, "notes_on_the_results": {"notes": ["The plasma frequency is 1.35 eV along b, 1.30 at 21° from [101] and 1.14 at 15° from [10−1], with a root mean square of 1.27. On their own k-mesh, these sums have 0.81 states per eV and atom at the Fermi level.", "The resistivity times λ is 35.2 × 10⁻¹⁶ Ω m² along b, 35.5 at 9° from the normal to the bc plane and 48.1 at 9° from c, with a harmonic mean of 38.8.", "The remaining notes are on the crystal's structure and ground state.", "The crystal's relaxation began in space group R-3m with 6 atoms in the primitive cell, and didn't keep that symmetry."]}, "run_times": {"this_property": ["r²SCAN single point with band energies, 11 runs (12 atoms, 420 k-points, spin-polarised): from 40 s (bands at 104 k-points) to 99 s (bands at 320 k-points) on 16 vCPUs (AMD EPYC), summing to 14 min.", "BoltzTraP2, band interpolation and Boltzmann transport, 4 runs (12 atoms, 18 bands): from 3 s (104 irreducible k-points) to 22 s (2,006 irreducible k-points) on 4 vCPUs (AMD EPYC), summing to 34 s.", "Together these used 3.8 vCPU-hours."]}}